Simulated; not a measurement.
{"formula": "Ba4AgBi", "space_group": "C2/c", "property": "Bader charges", "method": {"name": "r²SCAN, with Bader's analysis of the density", "program": "our DFT code", "known_error": "In our tests on over 100 crystals, our DFT code's and VASP's mean charges of an element differed by 0.01 e in the median, and by about 0.3 e at most, in perchlorates, where our DFT code's match a calculation with all the electrons."}, "notes": ["Sites are numbered by element in the order of the structure's list, and are given only where an element's atoms differ by 0.05 e or more.", "A Bader charge is not an oxidation state: in a salt it's usually smaller, and in an alloy it also counts how the atoms share the space.", "Our own script averages the atoms' charges, and gives any maximum of the density on a bond between two like atoms of a non-metal or metalloid to those atoms.", "Electrons between the atoms, as in an electride, count as an atom's unless the density has a maximum there.", "The values leave out spin–orbit coupling.", "The remaining notes are on the crystal's structure and ground state.", "r²SCAN can give a metal moments that are too large, or that the real one lacks, and can choose the wrong order."], "structure": {"cell": {"a": 11.151, "b": 15.885, "c": 8.214, "beta": 128.18}, "sites": [["Ba", "8f", 0.1268, 0.1878, 0.1101], ["Ba", "8f", 0.2052, 0.4499, 0.2682], ["Ag", "4e", 0, 0.9976, 0.25], ["Bi", "4e", 0, 0.6365, 0.25]], "relaxed_in": "r²SCAN", "starting_structure": "a calculated one from the Alexandria database"}, "values": {"mean_charges_e": {"Ba": 0.9, "Ag": -1.59, "Bi": -2.0}, "charges_of_unlike_sites_e": {"Ba1": 0.94, "Ba2": 0.85}, "mean_basin_volumes_Å3": {"Ba": 43.1, "Ag": 49.1, "Bi": 64.4}}, "ground_state": {"method": "r²SCAN", "program": "our DFT code", "energy_above_hull_meV_per_atom": 81, "magnetic_order": "ferromagnetic"}, "run_times": {"this_property": ["Our DFT code, r²SCAN single point with Bader charges, 2 runs (12 atoms, 175 k-points, spin-polarised): 93 s to 4.3 min each on 16 vCPUs (AMD EPYC)."]}}